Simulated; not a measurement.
{"capacitor": "A film of wurtzite Ga₀.₆₇Sc₀.₃₃N (0001), 8 cation planes thick, at the polar bulk's lattice, between Zr-ended ZrB₂(0001) electrodes", "model": "It's a periodic stack at 0 K, which starts as one domain with abrupt, coherent interfaces, though the search may move their outermost anions. One slab of the electrode joins the film's top to the next image's bottom, which shorts the capacitor. The cell's area is 28.4 Å², each plane has 3 of the film's cations, and the electrodes are strained onto it. The alloy is one ordered arrangement, with the same composition in every layer, and its rarer cations in zigzag chains of neighbours across the film, so its gap can differ from a random alloy's. Unless a change is named, the film starts stoichiometric, in whole bilayers. Polarisation is counted from the flat, layered form's, so it points to the metal-polar face.", "method": "Plane-wave PAW DFT in VASP 6.6.1 at 520 eV, with 5 irreducible k-points, Gaussian smearing of 0.15 eV and no spin. For each face the learned potential PET-MAD proposed structures, from a basin-hopping search of the registry and the outermost atoms' places, at one orientation of the electrode. Where it found several low ones, they were ranked by three DFT steps each, in a film of 6 cation planes whose middle was held as in the bulk. The whole stack's atoms and its third cell vector were then relaxed in r²SCAN+rVV10, with PET-MAD proposing the steps. Every other method is a single point on that structure. A barrier is the distance from the Fermi level to the film's band edge, extrapolated to its outermost cations along the straight line of the electrostatic potential at its middle's atoms, whose slope is the field. In a polar (001) fluorite that line is fitted with a tail from each face, which falls to 31% a plane, so its field is the one that the middle would have without the faces' distortions. r²SCAN+rVV10's edges are those of a crystal that repeats the film's middle, on a Γ-centred mesh and without spin–orbit coupling. Each other method's edges are those, moved by its difference from r²SCAN+rVV10 in the bulk. r²SCAN+rVV10, PBEsol, LDA and RPBE, whose gaps are too small, are each self-consistent in the whole stack. The values with HSE06's edges keep r²SCAN+rVV10's potential and Fermi level in the stack. The polarisation is the Berry phase of the crystal that repeats the middle, and the displacement field adds the electrons' response to the film's field, by PBEsol's optical permittivity. A layer's offset is null where it lacks a fifth or more of the bulk's anions. A contact is a pair within 1.2 times the sum of its covalent radii, and isn't a bond where anions lie between two metals.", "known_errors": "These ideal interfaces miss our marks against measured ones, which are rough, oxidised and full of defects. Our 52 barriers with HSE06's edges are a mean of 0.6 eV (28%) off, counting three that we couldn't calculate as wholly wrong, and their changes between electrodes 0.47 eV (94%), with 71% of signs right. In GaN the Fermi level always came out too near the valence band, by up to 1.2 eV. In our own tests, HSE06 in the whole stack differed from its edges alone by a mean of 0.15 eV, and by up to 0.7 (25%). An electrode twice as thick moved two stacks' barriers by up to 0.07 eV (3%), and Quantum ESPRESSO matched VASP's PBEsol barriers to a mean of 0.01 eV (under 1%). The barriers' changes on switching also miss our mark. Eight are a mean of 0.7 eV (130%) from measured ones, which is worse than guessing no change. SrRuO₃'s screening length on BaTiO₃ is 2.1 and 3.4 times two measured ones. An electrode twice as thick moved two stacks' changes by 0.05 eV (14 and 10%). Faces of nearly the same energy can have very different barriers, and the search can miss a lower one. Between HfO₂, Hf₀.₅Zr₀.₅O₂ and ZrO₂ on one electrode, beyond the usual shift between those films, 30% of the barriers differed by over 0.25 eV (14% of their mean), and the worst by 2.5 eV, which can reverse the change on switching. So such a difference may come from the face that was found, and not from the film or electrode.", "numerical_checks": "The relaxation took 6 DFT points, and left a largest force of 0.019 eV/Å. A single point with spin ended with no moment over 0.05 µB. A finer k-mesh moves PBEsol's barriers by up to 0.086 eV (2.8% of its gap), and the voltage across the film from 1.712 to 1.599 V (by 7%).", "doubts": ["Some of these results are doubtful; see the notes after them."], "the_film's_bulk": {"lattice": "stress-free", "atoms_in_its_cell": 12, "that_cell's_r²SCAN+rVV10_edges_A": [5.725, 5.725, 5.174], "angles_deg": [90.0, 90.0, 120.0], "gaps_eV": {"r²SCAN+rVV10": 3.49, "PBEsol": 3.05, "LDA": 3.09, "RPBE": 3.19, "HSE06": 4.32}, "the_polar_phase's_r²SCAN+rVV10_polarisation_across_the_film_uC_per_cm2": 114.9, "its_PBEsol_optical_permittivity": 6.32}, "the_electrodes": {"crystal": "AlB₂-type ZrB₂", "face": "Zr-ended ZrB₂(0001)", "r²SCAN+rVV10_bulk_a_b_c_A": [3.165, 3.165, 3.546], "principal_strains_to_fit_the_film_percent": [4.4, 4.4], "atomic_planes": 7, "atoms_in_its_first_plane": {"Zr": 3}}, "on_switching": {"about": "The downward state is the upward one inverted. Each polarity has its own lowest interfaces, so these include any change in their bonding or registry, which a real electrode may not follow. The effective screening length is ε₀ times the barrier's change over the displacement field's, and is negative where that bonding outweighs the imperfect screening.", "either_electrode": {"electron_barrier_with_the_polarisation_pointing_away_less_towards_it_eV": {"r²SCAN+rVV10": -2.0, "PBEsol": -1.71, "LDA": -1.7, "RPBE": -1.77, "the_methods_agree_in_sign": "yes", "PBEsol_on_a_finer_k-mesh": -1.6}, "r²SCAN+rVV10_effective_screening_length_A": -0.069}}, "polarised_upwards": {"outcome": "It stays polar, with 106% of the bulk's polarisation across its middle.", "between_the_outermost_cation_planes_A": 18.19, "barriers_at_the_bottom_and_top_eV": {"HSE06's edges on r²SCAN+rVV10's line-up": {"for_electrons": [0.04, 2.04], "for_holes": [4.28, 2.28]}, "r²SCAN+rVV10": {"for_electrons": [-0.29, 1.71], "for_holes": [3.77, 1.78]}, "PBEsol": {"for_electrons": [-0.32, 1.4], "for_holes": [3.36, 1.65]}, "LDA": {"for_electrons": [-0.27, 1.44], "for_holes": [3.36, 1.66]}, "RPBE": {"for_electrons": [-0.26, 1.51], "for_holes": [3.44, 1.67]}, "PBEsol_on_a_finer_k-mesh": {"for_electrons": [-0.29, 1.31], "for_holes": [3.33, 1.73]}}, "upward_field_in_the_film_MV_per_cm": {"r²SCAN+rVV10": 11.0, "PBEsol": 9.4, "LDA": 9.4, "RPBE": 9.7}, "r²SCAN+rVV10_in_the_middle": {"upward_polarisation_of_its_structure_at_no_field_uC_per_cm2": 122.3, "upward_displacement_field_uC_per_cm2": 128.5, "strain_across_the_film_percent": 0.6}, "r²SCAN+rVV10_cation_planes_from_the_bottom": {"height_A": [0.0, 2.62, 5.21, 7.81, 10.41, 13.02, 15.68, 18.19], "cations'_offset_above_their_layer's_anions_A": [0.75, 0.63, 0.62, 0.62, 0.63, 0.63, 0.67, -1.42], "that_offset_in_the_bulk_A": [0.58, 0.58, 0.58, 0.58, 0.58, 0.58, 0.58, 0.58], "states_at_the_Fermi_level_per_eV_and_cation": [0.089, 0.0078, 0.002, 0.00053, 0.0017, 0.013, 0.071, 0.19], "cations'_mean_Bader_charge_e": [1.58, 1.68, 1.69, 1.7, 1.69, 1.69, 1.3, 0.69]}, "r²SCAN+rVV10_interfaces": {"bottom": {"outermost_cations_to_the_electrode's_first_plane_A": 2.41, "that_plane's_buckling_A": 0.0, "outermost_non-metals'_heights_beyond_those_cations_A": {"N": [0.69, 0.78, 0.78]}, "contacts_from_the_film_to_the_electrode": [{"pair": "N–Zr", "per_nm2": 31.7, "shortest_and_mean_A": [2.46, 2.53]}, {"pair": "Ga–Zr", "per_nm2": 21.1, "shortest_and_mean_A": [3.04, 3.06]}, {"pair": "Sc–Zr", "per_nm2": 10.6, "shortest_and_mean_A": [3.1, 3.11]}], "Bader_charge_of_the_electrode's_nearer_half_e_per_nm2": 6.69, "outermost_non-metals'_mean_Bader_charges_e": {"N": -1.8}, "search": "PET-MAD relaxed 192 structures, and DFT tried 2. In J/m² over the chosen one they had 0.00, 0.28 in r²SCAN+rVV10, roughly, and 0.00, 0.27 on PET-MAD."}, "top": {"outermost_cations_to_the_electrode's_first_plane_A": 2.74, "that_plane's_buckling_A": 0.09, "outermost_non-metals'_heights_beyond_those_cations_A": {"N": [1.4, 1.42, 1.45]}, "contacts_from_the_film_to_the_electrode": [{"pair": "N–Zr", "per_nm2": 31.7, "shortest_and_mean_A": [2.25, 2.32]}, {"pair": "Ga–Zr", "per_nm2": 14.1, "shortest_and_mean_A": [2.87, 3.33]}, {"pair": "Sc–Zr", "per_nm2": 10.6, "shortest_and_mean_A": [3.04, 3.13]}], "the_film_is_reconstructed_here": "Its last bilayer has flipped over, with N outside its cations, and its outermost cations lie up to 1.4 Å from the bulk's sites.", "this_face_has_reacted": "The electrode took 3 of the film's N in each cell, against 3 of its cations in a plane.", "Bader_charge_of_the_electrode's_nearer_half_e_per_nm2": 10.48, "outermost_non-metals'_mean_Bader_charges_e": {"N": -1.73}, "search": "PET-MAD relaxed 192 structures, and DFT tried 4. In J/m² over the chosen one they had 0.20, 0.00, 0.02, 0.50 in r²SCAN+rVV10, roughly, and -0.01, 0.00, 0.03, 0.08 on PET-MAD."}}, "r²SCAN+rVV10_structure": {"formula": "N24Sc8Ga16Zr12B18", "cell_A": [[5.725, 0.0, 0.0], [-2.862, 4.958, 0.0], [-1.806, -2.021, 33.665]], "atoms_x_y_z_A": "Zr 0.95 1.66 -5.80; Zr 3.81 0.00 -5.80; Zr 3.81 3.31 -5.80; B 0.00 0.00 -4.09; B 4.76 1.66 -4.08; B 2.86 1.66 -4.08; B 0.00 3.31 -4.08; B 1.90 3.31 -4.08; B 1.90 0.00 -4.07; Zr 0.94 1.66 -2.41; Zr 3.82 0.00 -2.41; Zr 3.80 3.31 -2.41; N 4.73 1.72 -0.78; N 1.87 3.25 -0.78; N 1.99 0.00 -0.69; Ga 0.01 3.28 -0.03; Ga 2.87 1.68 -0.02; Sc 5.70 0.00 0.05; N 0.08 3.21 1.90; N 2.94 1.75 1.90; N 2.82 4.96 2.16; Ga 1.91 3.26 2.61; Ga -0.95 1.69 2.62; Sc -0.87 4.96 2.63; N 4.69 1.77 4.54; N 1.82 3.18 4.54; N -0.86 4.95 4.70; Sc 2.80 4.95 5.14; Ga 0.00 3.26 5.24; Ga 2.86 1.69 5.24; N 0.07 3.19 7.16; N 2.93 1.75 7.16; N 2.76 4.95 7.23; Sc -0.92 4.95 7.76; Ga -0.96 1.67 7.83; Ga 1.91 3.28 7.83; N 4.70 1.74 9.75; N 1.84 3.21 9.76; N -0.87 4.95 9.84; Sc 2.82 4.96 10.41; Ga -0.01 3.27 10.42; Ga 2.86 1.67 10.42; N 0.05 3.21 12.35; N 2.93 1.74 12.35; N 5.65 0.01 12.49; Ga 1.90 3.27 12.98; Sc -0.90 4.96 13.04; Ga -0.97 1.69 13.05; N 1.83 3.21 14.88; N 4.68 1.74 15.01; N -0.90 4.94 15.14; Sc 2.77 4.94 15.61; Ga 2.82 1.71 15.69; Ga 0.02 3.26 15.74; Ga 1.54 2.55 17.76; Ga -0.18 0.55 18.33; Sc -0.02 4.73 18.47; N 0.99 3.07 19.59; N 3.99 1.16 19.60; N -1.77 4.65 19.64; Zr -0.88 2.90 20.87; Zr 2.01 1.33 20.94; Zr 2.03 4.57 20.96; B 0.09 4.59 22.61; B 0.10 1.29 22.62; B 2.98 2.94 22.63; B 3.92 1.29 22.68; B 1.05 2.94 22.68; B -1.79 4.59 22.69; Zr 2.01 4.59 24.39; Zr 2.01 1.29 24.39; Zr -0.85 2.94 24.39; B 0.10 4.59 26.12; B 0.10 1.29 26.12; B 2.96 2.94 26.12; B -1.81 4.59 26.13; B 3.92 1.29 26.13; B 1.05 2.94 26.13"}}, "notes_on_the_results": {"doubts": ["In this stack, the top face reacted in the search and isn't abrupt, as the electrode took 3 of the film's N in each cell, against 3 of its cations in a plane.", "In this stack, in r²SCAN+rVV10 a band edge at a face is past the Fermi level, so carriers have spilled into the film. "]}, "run_times": ["r²SCAN+rVV10 relaxation of the film's bulk crystal in VASP (12 atoms): 2,626 s on 32 vCPUs (AMD EPYC).", "r²SCAN+rVV10, PBEsol, LDA, RPBE, TASK band edges of the film's bulk crystal in VASP (12 atoms): 239 s on 32 vCPUs (AMD EPYC).", "HSE06 band edges of the film's bulk crystal in VASP (12 atoms): 3,749 s on 32 vCPUs (AMD EPYC).", "r²SCAN+rVV10 Berry phases and PBEsol optical permittivity of the film's bulk crystal in VASP (12 atoms): 886 s on 32 vCPUs (AMD EPYC).", "r²SCAN+rVV10 relaxation of an electrode's bulk crystal in VASP (3 atoms): 338 s on 16 vCPUs (AMD EPYC).", "search for an interface's structure with the learned potential PET-MAD, 2 runs (54 atoms): 280 to 289 s each on 32 vCPUs (AMD EPYC).", "first relaxation of a capacitor with the learned potential PET-MAD, 6 runs (66 to 78 atoms): 10 to 17 s each on 8 vCPUs (AMD EPYC, Intel Xeon).", "r²SCAN+rVV10 relaxation of a capacitor in VASP, with steps from PET-MAD, 6 runs (66 to 78 atoms): 975 to 2,564 s each on 32 vCPUs (AMD EPYC, Intel Xeon).", "r²SCAN+rVV10 single point of a capacitor in VASP, with Bader charges by critic2 (78 atoms): 628 s on 32 vCPUs (Intel Xeon).", "PBEsol, LDA, RPBE single points of a capacitor in VASP (78 atoms): 760 s on 32 vCPUs (AMD EPYC).", "PBEsol single point of a capacitor in VASP (78 atoms): 505 s on 32 vCPUs (Intel Xeon).", "r²SCAN+rVV10 single point of a capacitor with spin in VASP (78 atoms): 1,655 s on 32 vCPUs (Intel Xeon).", "r²SCAN+rVV10 band edges and Berry phase of a crystal that repeats the film's middle in VASP (12 atoms): 114 s on 32 vCPUs (Intel Xeon)."]}